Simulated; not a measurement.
{"formula": "Zn2PdO4", "space_group": "P4_122", "property": "electric field gradients and quadrupole couplings", "method": {"name": "r²SCAN", "program": "dft", "known_error": "In our tests on 74 crystals, 83 quadrupole couplings of various elements lay typically 10% from the measured ones, and within 25% four times in five, though small ones can be far off."}, "notes": ["The gradients are for atoms at rest. Vzz is the tensor's principal value of largest size. A coupling is the size of eQVzz/h, for the isotope's tabulated quadrupole moment Q (Stone, IAEA, INDC(NDS)-0833, 2021). A site's number counts its element's sites in the structure's order.", "The remaining notes are on the crystal's structure and ground state.", "The gap of an oxide of Zn, Cd, In or tetravalent Sn in r²SCAN is often half the real one."], "structure": {"cell": {"a": 6.024, "c": 8.437}, "sites": [["Zn", "4a", 0, 0.2352, 0], ["Zn", "4c", 0.2516, 0.2516, 0.375], ["Pd", "4b", 0.5, 0.2481, 0], ["O", "8d", 0.0186, 0.2616, 0.7541], ["O", "8d", 0.2563, 0.4802, 0.9874]], "relaxed_in": "r²SCAN", "starting_structure": "a calculated one from the Alexandria database"}, "values": {"sites": {"Zn1": {"Vzz_1e21_V_per_m2": 1.46, "asymmetry": 0.53, "Vzz_axis": "at right angles to c", "isotope": "67Zn", "quadrupole_coupling_size_MHz": 4.31, "highest_NQR_line_MHz": 1.23}, "Zn2": {"Vzz_1e21_V_per_m2": -2.49, "asymmetry": 0.71, "Vzz_axis": "at 35° to its shortest bond (to O)", "isotope": "67Zn", "quadrupole_coupling_size_MHz": 7.34, "highest_NQR_line_MHz": 2.04}, "Pd": {"Vzz_1e21_V_per_m2": null}, "O1": {"Vzz_1e21_V_per_m2": 10.5, "asymmetry": 0.45, "isotope": "17O", "quadrupole_coupling_size_MHz": 6.51, "highest_NQR_line_MHz": 1.88}, "O2": {"Vzz_1e21_V_per_m2": -9.68, "asymmetry": 0.24, "isotope": "17O", "quadrupole_coupling_size_MHz": 5.99, "highest_NQR_line_MHz": 1.78}}}, "ground_state": {"method": "r²SCAN", "program": "dft", "energy_above_hull_meV_per_atom": 0, "magnetic_order": "none"}, "notes_on_the_results": {"notes": ["In 10²¹ V/m², Vzz comes out as +1.78 (asymmetry 0.32) at Pd. That isn't given as a value, since it's what is left of large parts that cancel, on which our codes have disagreed."]}, "run_times": {"this_property": ["r²SCAN single point with electric field gradients (28 atoms, 150 k-points): 48 s on 4 vCPUs (AMD EPYC)."]}}